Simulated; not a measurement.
{"formula": "Cu3O2", "space_group": "R-3m", "property": "surface energy and work function", "of": {"face": "(0 1 -1 2)", "termination": "half a plane of Cu, with O at 1.25 Å beneath it as cut"}, "method": {"name": "r²SCAN on a slab", "program": "dft", "known_error": "In our r²SCAN tests on four faces of Fe and Ni, work functions were 0.25 to 1.0 eV too low, and Fe's mean surface energy matched measurement; other magnets' are untested."}, "notes": ["The slab was started in the crystal's magnetic order, and no other was tried at the face.", "The surface stress is rough: in our test on one face of a metal, it went from 0.8 to 1.9 N/m with the mesh and the thickness.", "The cut leaves half of one plane on each side, and a face that ends in a whole plane can have very different values.", "The cut breaks 25.8 Cu–Cu (2.71 to 2.92 Å) and 4.3 Cu–O (1.81 Å) bonds per nm², for the two new faces together.", "The slab is bare and stoichiometric. A learned potential (PET-OMat) chose its cut and starting positions, from which r²SCAN relaxed it. A reconstruction may have been missed, and no other thickness was tried.", "The remaining notes are on the crystal's structure and ground state.", "r²SCAN binds monovalent Cu in oxides too weakly against divalent Cu and the metal, by about 0.1 eV for each Cu atom in our test against measurement. So it makes Cu₂O unstable against CuO and Cu, though the real one is stable.", "Without a U, r²SCAN can turn an insulating oxide or halide with moments into a metal."], "caution": "Some of these results are doubtful; see the notes after them.", "values": {"surface_energy_J_per_m2": 0.45, "work_function_eV": 5.7, "tensile_surface_stress_averaged_over_directions_N_per_m": 0.1, "outer_atoms_move_out_from_slab_middle_A": {"Cu": -2.42}}, "structure": {"cell": {"a": 5.843, "c": 6.37}, "sites": [["Cu", "9d", 0.5, 0, 0.5], ["O", "6c", 0, 0, 0.2688]], "relaxed_in": "r²SCAN", "starting_structure": "a calculated one from the Alexandria database", "slab": {"atoms": 40, "thickness_A": 10.8, "surface_cell": {"a": 3.99, "b": 11.69, "gamma": 90.0}}}, "ground_state": {"method": "r²SCAN", "program": "dft", "energy_above_hull_meV_per_atom": 129, "magnetic_order": "ferromagnetic"}, "notes_on_the_results": {"notes": ["Relaxing forms new Cu–O bonds of 1.85 Å in place of severed ones.", "It moves Cu atoms by up to 2.4 Å, so the values are of a face that has rearranged, and may no longer end as it was cut.", "Another cut of this face gives 0.49 J/m², as the mean of its two sides.", "The remaining notes are on the crystal's structure and ground state.", "DFT often gives a metal weak moments that the real one lacks, so this one's may not be real."]}, "run_times": {"this_property": ["The learned potential PET-OMat, first guess at the structure, which DFT may not use (5 atoms): 7 s on 4 vCPUs (Intel Xeon).", "The learned potential PET-OMat, screening and relaxations of candidate slabs, 3 runs (at most 96 atoms): from 48 s (1 face) to 8.8 min (12 faces) on 16 vCPUs (AMD EPYC), summing to 11 min.", "r²SCAN relaxation in a fixed cell (20 atoms, 70 k-points, spin-polarised, cell with vacuum, 4 steps): 6 s on one H100 GPU.", "r²SCAN relaxation in a fixed cell (25 atoms, 49 k-points, spin-polarised, cell with vacuum, 5 steps): 1.9 min on 4 vCPUs (Intel Xeon Platinum 8259CL).", "r²SCAN relaxation in a fixed cell, 2 runs (spin-polarised, cell with vacuum, 5 steps): 39 s (20 atoms, 70 k-points) and 2.0 min (40 atoms, 40 k-points) on 16 vCPUs (AMD EPYC).", "r²SCAN single point, 2 runs (spin-polarised, cell with vacuum): 57 s (20 atoms, 140 k-points) and 94 s (40 atoms, 70 k-points) on 16 vCPUs (AMD EPYC).", "r²SCAN single point, 6 runs (spin-polarised): from 49 s (25 atoms, 100 k-points, cell with vacuum) to 3.6 min (20 atoms, 140 k-points, cell with vacuum) on 4 vCPUs, summing to 15 min.", "Together these used 5.3 vCPU-hours and 6 s of an H100.", "These runs were for 4 cuts of its faces together."]}}